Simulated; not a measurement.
{"formula": "RbAgScBr5", "space_group": "C2/c", "property": "effective masses", "method": {"name": "r²SCAN+rVV10 without spin–orbit coupling or phonons, as the bare bands' conductivity masses, averaged over each edge's carriers at 300 K", "program": "The DFT code and BoltzTraP2 26.3.1", "known_error": "In our tests against HSE06 with spin–orbit coupling, r²SCAN's mean masses were 8% off for the electrons of 12 semiconductors and 13% off for the holes of nine, which were mostly too light."}, "notes": ["A carrier's mass is the harmonic mean over directions.", "The distance to the next band is the least at one k-point, among the states within 0.1 eV of the edge.", "The remaining notes are on the crystal's structure and ground state.", "r²SCAN+rVV10 puts Cu's and Ag's filled d levels too high, so such a compound's gap is typically 1 to 2 eV too narrow, and can close."], "structure": {"cell": {"a": 8.671, "b": 12.372, "c": 9.955, "beta": 106.8}, "sites": [["Rb", "4e", 0, 0.3556, 0.25], ["Ag", "4e", 0, 0.6693, 0.25], ["Sc", "4a", 0, 0, 0], ["Br", "4e", 0, 0.0767, 0.25], ["Br", "8f", 0.1099, 0.1913, 0.5931], ["Br", "8f", 0.1985, 0.4344, 0.9674]], "relaxed_in": "r²SCAN+rVV10", "starting_structure": "a calculated one from the Alexandria database"}, "values": {"electron_mass_mₑ": 1.5, "electron_masses_by_direction_mₑ": {"at 2° from the normal to the ab plane": 0.86, "along b": 2.3, "at 2° from a": 2.5}, "electron_density_of_states_mass_mₑ": 1.4, "effective_density_of_conduction_states_at_300_K_per_cm3": 4.3e+19, "conduction_bottom_at": "Γ", "distance_to_the_next_conduction_band_eV": 0.18, "hole_mass_mₑ": 1.8, "hole_masses_by_direction_mₑ": {"at 9° from a": 1.2, "at 9° from the normal to the ab plane": 2.0, "along b": 2.9}, "hole_density_of_states_mass_mₑ": 1.6, "effective_density_of_valence_states_at_300_K_per_cm3": 5.3e+19, "valence_top_at": "Γ", "distance_to_the_next_valence_band_eV": 0.17}, "ground_state": {"method": "r²SCAN+rVV10", "program": "dft", "energy_above_hull_meV_per_atom": 52, "magnetic_order": "none"}, "run_times": {"this_property": ["r²SCAN+rVV10 single point with band energies, 5 runs (16 atoms, 18 k-points): from 4 s (bands at 39 k-points) to 33 s (bands at 320 k-points) on 16 vCPUs, summing to 1.8 min.", "BoltzTraP2, band interpolation and Boltzmann transport (16 atoms, 8 bands, 462 irreducible k-points): 5 s on 4 vCPUs (AMD EPYC).", "Together these used 28 vCPU-minutes."]}}